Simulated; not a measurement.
{"formula": "TiGe", "space_group": "Cmcm", "property": "plasma frequency and Fermi velocity", "method": {"name": "r²SCAN", "program": "The DFT code and BoltzTraP2 26.3.1", "known_error": "In our tests on 28 metals, its plasma frequencies missed the measured ones by 13% in the median and were mostly too high, most of all in the magnets Fe and FeSn, at 1.7 and 2.6 times the measured."}, "notes": ["BoltzTraP2 interpolated the bands from 1368 irreducible k-points. The sums over the Fermi surface are at 300 K, without spin–orbit coupling. The plasma frequency is Drude's, unscreened. All electrons are taken to have one mean free path λ, which isn't calculated. Correlations that make electrons heavier are left out."], "values": {"plasma_frequency_eV": 2.82, "rms_fermi_velocity_1e5_m_per_s": 3.28, "resistivity_times_mean_free_path_1e-16_ohm_m2": 22.1, "lowest_plasma_frequency_eV": 2.73, "highest_plasma_frequency_eV": 2.99, "resistivity_times_mean_free_path_along_best_axis_1e-16_ohm_m2": 19.5, "resistivity_times_mean_free_path_along_worst_axis_1e-16_ohm_m2": 24.4}, "structure": {"cell": {"a": 3.62, "b": 9.571, "c": 3.688}, "sites": [["Ti", "4c", 0, 0.1385, 0.25], ["Ge", "4c", 0, 0.406, 0.25]], "relaxed_in": "r²SCAN", "starting_structure": "a calculated one from the Open Quantum Materials Database"}, "ground_state": {"method": "r²SCAN", "program": "dft", "energy_above_hull_meV_per_atom": 39, "magnetic_order": "none"}, "notes_on_the_results": {"notes": ["The plasma frequency is 2.99 eV along c, 2.74 along b and 2.73 along a, with a root mean square of 2.82.", "The resistivity times λ is 19.5 × 10⁻¹⁶ Ω m² along c, 22.8 along a and 24.4 along b, with a harmonic mean of 22.1."]}, "run_times": {"this_property": ["r²SCAN single point with band energies, 4 runs (4 atoms, 672 k-points): from 10 s (bands at 216 k-points) to 13 s (bands at 496 k-points) on 4 vCPUs (AMD EPYC), summing to 45 s.", "r²SCAN single point with band energies (4 atoms, 672 k-points, bands at 1,368 k-points): 9 s on 16 vCPUs (AMD EPYC).", "BoltzTraP2, band interpolation and Boltzmann transport, 3 runs (4 atoms, 5 bands): from 4 s (216 irreducible k-points) to 15 s (1,368 irreducible k-points) on 4 vCPUs (Intel Xeon), summing to 23 s.", "Together these used 6.9 vCPU-minutes."]}}